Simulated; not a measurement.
{"formula": "Ti4V", "space_group": "P-1", "property": "relaxed structure and formation energy", "method": {"name": "r²SCAN", "program": "dft", "known_error": "On magnetic metals in our tests, it missed measured formation enthalpies by 0.08 eV per atom and volumes by 2% on average. Its competing phases and elements may have used any of our builds. Put on one zero, their energies agreed within 0.13 meV per atom in nine of ten, but about one magnetic run in fifty ended in another state."}, "notes": ["A learned potential took the relaxation's first steps, and DFT finished it. No distortion of lower symmetry was looked for, except any that an order of spins or orbitals brings, so the crystal may be unstable against one.", "The hull is built from a list of measured and predicted phases of these elements, in the same method. Most of those were relaxed by a learned potential and then loosely by DFT, which in a few left the potential's cell as it was.", "In our tests the cohesive energies of 22 transition metals missed by 0.4 eV per atom on average, and a compound carries its elements' errors in proportion.", "The states at the Fermi level are averaged over about 0.1 eV.", "A label such as Ti1 counts that element's sites, in the structure's order.", "The formation energy is relative to ω-Ti (lower in r²SCAN than its usual form) and bcc V.", "r²SCAN can give a metal moments that are too large, or that the real one lacks, and can choose the wrong order."], "caution": "Some of these results are doubtful; see the notes after them.", "structure": {"cell": {"a": 2.823, "b": 2.898, "c": 11.502, "alpha": 92.94, "beta": 94.01, "gamma": 116.26}, "sites": [["Ti", "2i", 0.121, 0.2609, 0.3981], ["Ti", "2i", 0.3172, 0.4284, 0.8076], ["V", "1a", 0, 0, 0]], "relaxed_in": "r²SCAN", "before_relaxation": {"source": "a calculated one from the Materials Project", "space_group": "Fmmm", "cell": {"a": 3.184, "b": 4.527, "c": 22.744}, "sites": [["Ti", "8i", 0, 0, 0.1994], ["Ti", "8i", 0, 0, 0.4088], ["V", "4a", 0, 0, 0]]}}, "values": {"formation_energy_eV_per_atom": 0.071, "energy_above_hull_meV_per_atom": 76, "cohesive_energy_eV_per_atom": 4.61, "band_gap_eV": 0.0, "states_at_fermi_level_per_eV_per_atom": 1.07, "unenhanced_sommerfeld_coefficient_mJ_per_K2_per_mol_of_atoms": 2.53, "density_g_per_cm3": 4.8, "volume_Å3_per_atom": 16.76, "magnetic_order": "antiferromagnetic", "kind_of_order_is_decided_in_this_method": true, "net_moment_μB_per_formula_unit": 0.0, "dimensions_of_bonding": 3, "is_polar": false, "nearest_neighbours_Å": {"Ti–V": 2.61, "Ti–Ti": 2.81}, "neighbours": {"Ti1": "12 Ti at 2.81 to 3.02 Å [anticuboctahedron]", "Ti2": "3 V (1 at 2.61, 1 at 2.75 and 1 at 3.11 Å) and 9 Ti at 2.82 to 3.02 Å", "V": "6 Ti (2 at 2.61, 2 at 2.75 and 2 at 3.11 Å) and 6 V (2 at 2.82, 2 at 2.90 and 2 at 3.02 Å)"}, "lowest_mixture_of_other_formulas": [{"formula": "Ti", "share_of_atoms": 0.7}, {"formula": "TiV2", "space_group": "I4/mmm", "share_of_atoms": 0.3, "formation_energy_eV_per_atom": -0.016, "structure_is_from": "Alexandria"}], "energy_above_that_mixture_meV_per_atom": 76}, "measured": ["Measured on V0.2Ti0.8 (alloy, bcc, Im-3m): Sommerfeld coefficient 6.9 mJ/(K²·mol of atoms) (normal state)."], "notes_on_the_results": {"notes": ["The crystal's relaxation began in space group Fmmm with 5 atoms in the primitive cell, and didn't keep that symmetry.", "Another structure of this formula, one from the Materials Project in space group Fmmm, lies 7 meV per atom above the crystal.", "Against the structure on which the magnetic orders were first compared, the lowest one's relaxation strains the crystal by up to 2.0% and shifts atoms by up to 0.34 Å."]}, "run_times": {"relaxation_and_ground_state": ["The learned potential PET-OMat, first guess at the structure, which DFT may not use (5 atoms): 10 s on 4 vCPUs (AMD EPYC).", "r²SCAN single point, 40 runs: from 8 s (5 atoms, 100 k-points, spin-polarised) to 85 s (5 atoms, 1,280 k-points, spin-polarised) on 4 vCPUs (Intel Xeon), summing to 22 min.", "r²SCAN single point, 21 runs (10 atoms, spin-polarised): from 5 s (384 k-points, light settings) to 90 s (640 k-points) on 16 vCPUs, summing to 10 min.", "r²SCAN relaxation, 13 runs (spin-polarised): from 6 s (5 atoms, 448 k-points, 2 steps) to 2.3 min (10 atoms, 264 k-points, 21 steps) on 16 vCPUs, summing to 7.8 min.", "r²SCAN single point with band energies, 2 runs (10 atoms, 640 k-points, bands at 341 k-points, spin-polarised): 70 to 91 s each on 16 vCPUs (Intel Xeon).", "Together these used 7.0 vCPU-hours."]}}